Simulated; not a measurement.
{"formula": "Mg2Pd3P", "space_group": "R-3m", "property": "electric field gradients and quadrupole couplings", "method": {"name": "r²SCAN", "program": "dft", "known_error": "In our tests on 74 crystals, 83 quadrupole couplings of various elements lay typically 10% from the measured ones, and within 25% four times in five, though small ones can be far off."}, "notes": ["The gradients are for atoms at rest. Vzz is the tensor's principal value of largest size. A coupling is the size of eQVzz/h, for the isotope's tabulated quadrupole moment Q (Stone, IAEA, INDC(NDS)-0833, 2021)."], "caution": "Some of these results are doubtful; see the notes after them.", "values": {"sites": {"Mg": {"Vzz_1e21_V_per_m2": -1.36, "asymmetry": 0.0, "Vzz_axis": "along c (towards a neighbouring Mg)", "isotope": "25Mg", "quadrupole_coupling_size_MHz": 6.55, "highest_NQR_line_MHz": 1.97}, "Pd": {"Vzz_1e21_V_per_m2": null}, "P": {"Vzz_1e21_V_per_m2": -1.54, "asymmetry": 0.0}}}, "structure": {"cell": {"a": 5.439, "c": 11.107}, "sites": [["Mg", "6c", 0, 0, 0.3724], ["Pd", "9d", 0.5, 0, 0.5], ["P", "3a", 0, 0, 0]], "relaxed_in": "r²SCAN", "starting_structure": "a calculated one from the Alexandria database"}, "ground_state": {"method": "r²SCAN", "program": "dft", "energy_above_hull_meV_per_atom": 56, "magnetic_order": "none"}, "notes_on_the_results": {"notes": ["In 10²¹ V/m², Vzz comes out as +8.26 (asymmetry 0.79) at Pd. That isn't given as a value, since it's what is left of large parts that cancel, on which our codes have disagreed.", "At P, a coarser mesh of k-points may change the gradient by up to a quarter, or by 0.04 × 10²¹ V/m² where it is small."]}, "run_times": {"this_property": ["r²SCAN single point with electric field gradients (6 atoms, 17×17×17 k-mesh): 12 s on 16 vCPUs (AMD EPYC).", "r²SCAN single point with electric field gradients (6 atoms, 13×13×13 k-mesh): 21 s on 4 vCPUs (AMD EPYC).", "Together these used 4.6 vCPU-minutes."]}}